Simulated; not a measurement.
{"material": "amorphous Hf₆₇Si₁₈Bi₁₅ oxide", "nominal_atomic_percent": {"Bi": 5.13, "Hf": 22.91, "O": 65.81, "Si": 6.15}, "how_its_cells_were_made": "The learned potential PET-MAD-S 1.6 cooled 6 melts of about 101 atoms (starting temperature 4200 to 4500 K) at 93 to 99 K/ps, with its pressure corrected to DFT's, to 45% of their starting temperature, and then to 300 K in a few ps. VASP, in r²SCAN+rVV10 without spin, then relaxed each glass's atoms and volume at 0 K. Springs kept the hot anions from pairing. So fast a quench leaves more disorder than a real glass has, and the composition may really crystallise or unmix.", "cell": "Number 3 of 6. One cell's values scatter about the glass's.", "atoms_in_the_cell": {"Bi": 6, "Hf": 23, "O": 67, "Si": 6}, "structure": {"method": "A learned potential's quench, last relaxed in r²SCAN+rVV10 by our DFT code.", "cubic_cell_side_angstrom": 11.026, "positions_angstrom": {"Bi": [[5.69, 5.38, 4.78], [3.72, 5.0, 9.77], [10.52, 8.59, 2.24], [0.25, 6.06, 9.67], [0.2, 3.08, 4.03], [7.68, 4.6, 8.15]], "Hf": [[3.87, 0.51, 10.93], [2.7, 3.58, 1.59], [3.61, 1.41, 4.47], [2.46, 6.7, 6.62], [2.91, 9.64, 2.65], [4.79, 2.41, 7.4], [0.64, 0.9, 0.92], [0.9, 9.56, 5.38], [6.89, 2.43, 4.85], [9.15, 5.72, 3.27], [5.81, 2.86, 1.76], [3.2, 10.14, 7.61], [6.48, 10.66, 6.4], [8.33, 8.38, 4.76], [7.99, 9.35, 9.39], [6.77, 1.49, 9.64], [5.96, 10.37, 3.07], [10.42, 2.1, 9.02], [9.17, 3.88, 0.4], [8.38, 0.72, 1.4], [2.84, 8.6, 10.54], [4.72, 7.15, 1.53], [2.03, 6.44, 3.12]], "O": [[5.11, 9.29, 6.9], [8.46, 10.37, 6.0], [10.18, 5.71, 7.84], [10.06, 2.0, 0.27], [2.64, 8.74, 6.29], [7.5, 10.06, 1.92], [2.06, 4.82, 0.08], [4.75, 1.19, 9.15], [7.57, 2.68, 0.6], [10.2, 9.08, 4.31], [0.92, 8.71, 9.84], [2.37, 10.75, 4.39], [8.32, 7.96, 10.79], [1.54, 8.5, 3.67], [6.64, 1.61, 6.81], [9.59, 1.06, 7.58], [10.59, 4.05, 9.99], [8.92, 7.5, 6.43], [3.17, 3.53, 7.7], [8.8, 1.83, 5.11], [3.83, 0.73, 6.62], [6.99, 1.39, 2.87], [6.62, 7.96, 8.59], [11.01, 6.53, 2.85], [9.14, 5.86, 1.13], [4.72, 8.66, 2.93], [0.7, 2.77, 7.72], [0.21, 0.31, 9.82], [3.87, 8.47, 8.75], [8.45, 2.81, 9.15], [4.07, 2.7, 2.88], [2.81, 10.52, 9.56], [9.98, 5.49, 5.11], [10.17, 0.05, 2.0], [1.25, 2.05, 2.47], [4.15, 0.25, 2.6], [9.77, 9.41, 8.65], [6.6, 9.34, 4.69], [2.11, 6.23, 8.68], [4.64, 6.59, 7.17], [8.7, 7.73, 2.84], [3.05, 6.43, 4.77], [1.86, 10.32, 1.06], [6.57, 6.55, 1.26], [2.09, 2.54, 5.4], [5.73, 1.13, 0.44], [4.15, 6.92, 10.67], [2.57, 7.79, 1.5], [1.07, 10.17, 7.55], [7.03, 4.17, 5.96], [4.82, 2.94, 5.4], [5.6, 0.6, 4.73], [3.83, 5.62, 2.33], [6.6, 3.95, 3.33], [7.47, 6.45, 4.37], [6.83, 10.74, 8.46], [8.13, 0.09, 10.52], [5.98, 3.39, 8.77], [0.5, 7.45, 6.26], [7.78, 5.25, 10.31], [4.31, 9.58, 0.5], [10.93, 0.32, 5.39], [1.46, 4.92, 6.29], [1.56, 4.46, 3.07], [2.45, 1.9, 0.29], [9.59, 3.82, 2.49], [4.56, 3.77, 0.54]], "Si": [[7.88, 6.53, 0.32], [1.82, 3.44, 6.78], [9.5, 0.66, 6.03], [5.18, 7.95, 7.88], [10.19, 6.49, 6.4], [0.25, 9.92, 8.96]]}}, "density": {"method": "The volume that VASP's r²SCAN+rVV10 gave after the learned potential's quench.", "known_error": "It was 4% from the measured density (root mean square) in 45 oxide glasses and dense films.", "g_per_cm3": 8.18}, "thermal_conductivity": {"method": "Calculated by the harmonic theory of Allen and Feldman, in r²SCAN+rVV10 without spin, by our plane-wave PAW DFT code. That relaxed the cell's atoms again at its volume, to 0.003 eV/Å, and found its force constants by perturbation theory, at 500 eV and Γ. They were interpolated to 4×4×4 wavevectors, with the long-ranged forces of the Born charges. A mode's diffusivity sums its couplings to the others by the heat flux, and we gave that sum's delta function a Gaussian's standard deviation of 1.1 meV, which is four spacings of the lower half of the modes. The modes have Bose–Einstein statistics, and the structure is frozen at every temperature. Anharmonicity, the long free paths of sound waves, any electrons' heat and a film's interfaces are left out.", "known_error": "It usually reads low, and it failed its check on films. For about 55 bulk oxide glasses at room temperature, it gave a median 0.8 of the measured value, and 0.65 to 1.1 for eight in ten. About a quarter of those were measured as diffusivities, which we multiplied by our own heat capacities. For 19 oxide and nitride films the median was 0.8 too, but that range was 0.5 to 1.6, and it predicted the changes between one laboratory's films no better than assuming none. In–Zn and In–Ga–Zn oxides read 0.45 to 0.75, and no oxide of Hf or Zr could be checked. Other temperatures are nearly unchecked, and the cold values can be much lower still, as Si₃N₄'s was at 100 K.", "at_300_k_w_per_m_k": 0.665, "along_x_y_and_z_at_300_k_w_per_m_k": [0.671, 0.63, 0.695], "by_temperature_w_per_m_k": {"100 K": 0.326, "150 K": 0.447, "200 K": 0.543, "250 K": 0.614, "300 K": 0.665, "400 K": 0.731, "500 K": 0.768, "600 K": 0.791}}, "dielectric_response": {"method": "Perturbation theory in r²SCAN+rVV10 by our DFT code, on a shifted 2×2×2 mesh, with the ions' part from the harmonic modes at Γ. One soft mode can dominate that part in a cell.", "known_error": "These weren't themselves checked against measurements. In 356 oxide cells both constants were a median 2% above those of a method in VASP, whose static constant erred by about 25% against measured oxides. That one was 1.6 to 1.8 times too high for five of nine films with much La or Zr, and only 0.4 to 0.6 of the four highest measured constants, those of Nb₂O₅, SrTa₂O₆, LaLuO₃ and a bismuth borate.", "electronic_dielectric_constant": 4.13, "static_dielectric_constant": 16.0, "mean_born_charges_e": {"Bi": 4.1, "Hf": 4.82, "O": -2.36, "Si": 3.73}}, "run_times": ["r²SCAN+rVV10 relaxation, perturbation theory with a field and Allen–Feldman sums in our DFT code (102 atoms): 881 s on 16 vCPUs (AMD EPYC)."]}